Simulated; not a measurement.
{"formula": "Sc3Ir4P4", "space_group": "Immm", "property": "Bader charges", "method": {"name": "r²SCAN, with Bader's analysis of the density", "program": "our DFT code", "known_error": "In our tests on over 100 crystals, our DFT code's and VASP's mean charges of an element differed by 0.01 e in the median, and by about 0.3 e at most, in perchlorates, where our DFT code's match a calculation with all the electrons."}, "notes": ["Sites are numbered by element in the order of the structure's list, and are given only where an element's atoms differ by 0.05 e or more.", "A Bader charge is not an oxidation state: in a salt it's usually smaller, and in an alloy it also counts how the atoms share the space.", "Our own script averages the atoms' charges, and gives any maximum of the density on a bond between two like atoms of a non-metal or metalloid to those atoms.", "Electrons between the atoms, as in an electride, count as an atom's unless the density has a maximum there.", "The values leave out spin–orbit coupling."], "structure": {"cell": {"a": 3.873, "b": 6.792, "c": 12.634}, "sites": [["Sc", "2a", 0, 0, 0], ["Sc", "4j", 0.5, 0, 0.3812], ["Ir", "8l", 0, 0.2939, 0.3277], ["P", "4h", 0, 0.194, 0.5], ["P", "4i", 0, 0, 0.2208]], "relaxed_in": "r²SCAN", "starting_structure": "a calculated one from the Alexandria database"}, "values": {"mean_charges_e": {"Sc": 1.61, "Ir": -0.65, "P": -0.56}, "charges_of_unlike_sites_e": {"Sc1": 1.67, "Sc2": 1.59, "P1": -0.86, "P2": -0.26}, "mean_basin_volumes_Å3": {"Sc": 10.2, "Ir": 18.2, "P": 15.7}}, "ground_state": {"method": "r²SCAN", "program": "our DFT code", "energy_above_hull_meV_per_atom": 75, "magnetic_order": "none"}, "run_times": {"this_property": ["Our DFT code, r²SCAN single point with Bader charges (11 atoms, 540 k-points): 28 s on 4 vCPUs (AMD EPYC)."]}}